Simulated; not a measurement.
{"formula": "BaLa2ZnS5", "space_group": "I4/mcm", "property": "Seebeck coefficient against doping and temperature", "of": {"carriers": "holes"}, "method": {"name": "Boltzmann equation at a constant relaxation time, on r²SCAN's bands with spin–orbit coupling", "program": "The DFT code and BoltzTraP2 26.3.1"}, "notes": ["BoltzTraP2 interpolated the bands from 70 k-points that symmetry leaves distinct, and misses further points near the edges by about 2 meV.", "Each mass is that of one parabolic band with as many holes and the same conductivity or Seebeck coefficient.", "The values without an axis are for grains of all orientations side by side.", "While one sign of carrier conducts, the coefficient depends on how the relaxation time changes with energy, and not on its length. The second set of values has scattering in proportion to the density of states, which in doped crystals missed measurements by more, nearly always falling short, and sometimes had the wrong sign.", "Doping only moves the Fermi level in the static crystal's bands, which is crude at 10²¹ per cm³. Phonon drag and polarons are left out, and whether the crystal can be so doped or so heated isn't calculated.", "The remaining notes are on the crystal's structure and ground state.", "The gap in r²SCAN is typically 20 to 30% too narrow, by our tests."], "caution": "Some of these results are doubtful; see the notes after them.", "structure": {"cell": {"a": 8.009, "c": 13.671}, "sites": [["Ba", "4a", 0, 0, 0.25], ["La", "8h", 0.1632, 0.6632, 0], ["Zn", "4b", 0, 0.5, 0.25], ["S", "4c", 0, 0, 0], ["S", "16l", 0.1495, 0.6495, 0.3633]], "relaxed_in": "r²SCAN", "starting_structure": "a measured one from the Crystallography Open Database"}, "values": {"net_doping_per_cm3": [1e+18, 1e+19, 1e+20, 1e+21], "seebeck_coefficient_microvolt_per_K": {"300 K": [522, 328, 161, 49], "600 K": [640, 443, 254, 96], "900 K": [703, 505, 310, 134]}, "seebeck_coefficient_with_scattering_by_density_of_states_microvolt_per_K": {"300 K": [428, 239, 91, 1], "600 K": [550, 353, 170, 25], "900 K": [618, 420, 228, 59]}, "seebeck_coefficient_by_axis_microvolt_per_K": {"a": {"300 K": [519, 325, 160, 58], "600 K": [643, 445, 257, 100], "900 K": [705, 507, 312, 133]}, "c": {"300 K": [530, 336, 164, 30], "600 K": [636, 438, 247, 88], "900 K": [699, 501, 306, 135]}}, "conductivity_over_relaxation_time_1e18_per_ohm_m_s": {"300 K": [0.034, 0.33, 3.1, 25], "600 K": [0.028, 0.28, 2.7, 20], "900 K": [0.021, 0.21, 2.1, 16]}, "conductivity_over_relaxation_time_by_axis_1e18_per_ohm_m_s": {"a": {"300 K": [0.034, 0.33, 3.0, 26], "600 K": [0.028, 0.27, 2.7, 21], "900 K": [0.022, 0.21, 2.1, 17]}, "c": {"300 K": [0.034, 0.33, 3.2, 23], "600 K": [0.028, 0.28, 2.7, 19], "900 K": [0.021, 0.21, 2.1, 15]}}, "undoped_seebeck_coefficient_microvolt_per_K": {"900 K": -259}, "undoped_seebeck_coefficient_with_scattering_by_density_of_states_microvolt_per_K": {"900 K": -781}, "undoped_seebeck_coefficient_by_axis_microvolt_per_K": {"a": {"900 K": -411}, "c": {"900 K": 348}}, "undoped_conductivity_over_relaxation_time_1e18_per_ohm_m_s": {"900 K": 5.7e-05}, "undoped_conductivity_over_relaxation_time_by_axis_1e18_per_ohm_m_s": {"a": {"900 K": 6.8e-05}, "c": {"900 K": 3.4e-05}}, "undoped_carriers_of_each_sign_per_cm3": {"900 K": 980000000000000.0}, "fermi_level_below_the_valence_band_top_eV": {"300 K": [-0.08, -0.02, 0.06, 0.21], "600 K": [-0.24, -0.12, 0.01, 0.19], "900 K": [-0.44, -0.26, -0.07, 0.14]}, "conductivity_mass_in_electron_masses": {"300 K": [0.84, 0.85, 0.92, 1.1], "600 K": [1.0, 1.0, 1.1, 1.4], "900 K": [1.3, 1.3, 1.4, 1.7]}, "seebeck_mass_in_electron_masses": {"300 K": [1.3, 1.3, 1.5, 1.7], "600 K": [1.6, 1.6, 1.6, 1.7], "900 K": [1.7, 1.7, 1.7, 1.7]}, "highest_power_factor_over_relaxation_time_1e10_W_per_m_K2_s": {"300 K": 9.5, "600 K": 23, "900 K": 31}, "doping_at_that_power_factor_per_cm3": {"300 K": 3e+20, "600 K": 4e+20, "900 K": 6e+20}, "seebeck_coefficient_at_that_power_factor_microvolt_per_K": {"300 K": 98, "600 K": 151, "900 K": 171}, "with_a_coefficient_of_at_least_100_microvolt_per_K": {"highest_power_factor_over_relaxation_time_1e10_W_per_m_K2_s": {"300 K": 9.5}, "doping_at_that_power_factor_per_cm3": {"300 K": 3e+20}, "seebeck_coefficient_at_that_power_factor_microvolt_per_K": {"300 K": 100}}, "gap_of_these_bands_eV": 1.85}, "ground_state": {"method": "r²SCAN", "program": "dft", "energy_above_hull_meV_per_atom": 0, "magnetic_order": "none"}, "notes_on_the_results": {"notes": ["The bands have a gap of 1.85 eV, against a gap of 1.86 eV without spin–orbit coupling. r²SCAN puts empty f bands too low and filled ones too high, so these results would be unreliable if the narrow f bands of La lay near a band edge, which this calculation doesn't tell.", "Within 0.3 eV of their top, the valence bands have maxima at Γ (one valley), at the zone-boundary point k = (0, 0, 1) (one valley, 0.01 eV lower), at Γ (one valley, 0.10 eV lower) and at the zone-boundary point k = (0.5, 0.5, 0) (2 valleys, 0.24 eV lower). Here k is in the reciprocal axes of the conventional cell. Valleys with a barrier of under 15 meV between them count as one.", "The undoped values hang on the gap, and the coefficient above all on the assumption that electrons and holes have the same relaxation time. At 900 K they hold only for a perfect crystal, since a real one's defects can outnumber so few carriers. At 900 K the coefficient can be tens of μV/K off, since the sums count no state over 18 kT from the Fermi level. At 300 and 600 K the gap is too wide for the sums to give them.", "The highest power factor is sought among the dopings of 10¹⁷ to 10²¹ per cm³ that give the coefficient the carriers' own sign, and leave the Fermi level within 0.5 eV of the gap. At 300 K its coefficient is under 100 μV/K in size, so the carriers' own conduction of heat would leave a poor thermoelectric."], "on_the_method": {"known_error": "In our only tests with gaps over 1 eV in r²SCAN, on three oxides and TiCoSb, whose gaps reach 2.2 eV, it fell short of all 14 measured coefficients, typically by a third."}}, "run_times": {"this_property": ["r²SCAN+SOC single point with band energies, 3 runs (18 atoms, 3×3×3 k-mesh): from 22 s (bands at 18 k-points) to 46 s (bands at 58 k-points) on 16 vCPUs (AMD EPYC), summing to 91 s.", "BoltzTraP2, band interpolation and Boltzmann transport (18 atoms, 12 bands, 70 irreducible k-points): 3 s on 4 vCPUs (AMD EPYC).", "BoltzTraP2, band interpolation and search for valleys (18 atoms, 12 bands, 70 irreducible k-points): 2 s on 4 vCPUs (AMD EPYC).", "Together these used 25 vCPU-minutes."]}}